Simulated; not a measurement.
{"formula": "Cu2In2TeS3", "space_group": "C2", "property": "Seebeck coefficient against doping and temperature", "of": {"carriers": "holes"}, "method": {"name": "Boltzmann equation at a constant relaxation time, on r²SCAN's bands with spin–orbit coupling", "program": "The DFT code and BoltzTraP2 26.3.1", "known_error": "In our tests on 18 doped crystals with gaps under 1 eV in r²SCAN, it missed 76 measured coefficients by 24 μV/K in the median, and nine in ten by under 100."}, "notes": ["BoltzTraP2 interpolated the bands from 412 k-points that symmetry leaves distinct, and misses further points near the edges by about 1 meV.", "The undoped values hang on the gap, and the coefficient above all on the assumption that electrons and holes have the same relaxation time. At 300 K they hold only for a perfect crystal, since a real one's defects can outnumber so few carriers.", "Each mass is that of one parabolic band with as many holes and the same conductivity or Seebeck coefficient. Those are of the holes alone, and count the undoped crystal's own among them.", "The values without an axis are for grains of all orientations side by side. In so low a symmetry the axes are the conductivity's principal ones, which are found anew at each doping and temperature.", "While one sign of carrier conducts, the coefficient depends on how the relaxation time changes with energy, and not on its length. The second set of values has scattering in proportion to the density of states, which in doped crystals missed measurements by more, nearly always falling short, and sometimes had the wrong sign.", "Doping only moves the Fermi level in the static crystal's bands, which is crude at 10²¹ per cm³. Phonon drag and polarons are left out, and whether the crystal can be so doped or so heated isn't calculated.", "The remaining notes are on the crystal's structure and ground state.", "r²SCAN puts Cu's and Ag's filled d levels too high, so such a compound's gap is typically 0.6 to 1.1 eV too narrow, and can close."], "caution": "Some of these results are doubtful; see the notes after them.", "values": {"net_doping_per_cm3": [1e+18, 1e+19, 1e+20, 1e+21], "seebeck_coefficient_microvolt_per_K": {"300 K": [565, 372, 200, 79], "600 K": [-80, 440, 304, 136], "900 K": [-120, 55, 339, 172]}, "seebeck_coefficient_with_scattering_by_density_of_states_microvolt_per_K": {"300 K": [370, 258, 110, 40], "600 K": [-274, -316, 158, 73], "900 K": [-149, -201, -192, 87]}, "seebeck_coefficient_by_axis_microvolt_per_K": {"best conducting": {"300 K": [551, 358, 188, 80], "600 K": [-88, 431, 292, 137], "900 K": [-123, 49, 341, 173]}, "second": {"300 K": [568, 375, 203, 82], "600 K": [-71, 440, 306, 138], "900 K": [-121, 54, 338, 173]}, "third": {"300 K": [580, 387, 213, 74], "600 K": [-80, 449, 312, 132], "900 K": [-117, 61, 339, 169]}}, "conductivity_over_relaxation_time_1e18_per_ohm_m_s": {"300 K": [0.028, 0.28, 2.7, 26], "600 K": [0.14, 0.27, 2.5, 24], "900 K": [0.89, 0.67, 2.3, 21]}, "conductivity_over_relaxation_time_by_axis_1e18_per_ohm_m_s": {"best conducting": {"300 K": [0.033, 0.32, 3.0, 26], "600 K": [0.15, 0.28, 2.6, 24], "900 K": [0.94, 0.7, 2.4, 22]}, "second": {"300 K": [0.028, 0.28, 2.7, 26], "600 K": [0.14, 0.28, 2.6, 24], "900 K": [0.87, 0.65, 2.3, 21]}, "third": {"300 K": [0.024, 0.24, 2.4, 24], "600 K": [0.13, 0.26, 2.4, 23], "900 K": [0.86, 0.65, 2.3, 20]}}, "undoped_seebeck_coefficient_microvolt_per_K": {"300 K": -434, "600 K": -200, "900 K": -132}, "undoped_seebeck_coefficient_with_scattering_by_density_of_states_microvolt_per_K": {"300 K": -513, "600 K": -228, "900 K": -142}, "undoped_seebeck_coefficient_by_axis_microvolt_per_K": {"best conducting": {"300 K": -442, "600 K": -203, "900 K": -134}, "second": {"300 K": -412, "600 K": -196, "900 K": -132}, "third": {"300 K": -447, "600 K": -200, "900 K": -129}}, "undoped_conductivity_over_relaxation_time_1e18_per_ohm_m_s": {"300 K": 0.003, "600 K": 0.2, "900 K": 0.95}, "undoped_conductivity_over_relaxation_time_by_axis_1e18_per_ohm_m_s": {"best conducting": {"300 K": 0.0033, "600 K": 0.21, "900 K": 1.0}, "second": {"300 K": 0.003, "600 K": 0.2, "900 K": 0.93}, "third": {"300 K": 0.0028, "600 K": 0.19, "900 K": 0.91}}, "undoped_carriers_of_each_sign_per_cm3": {"300 K": 9400000000000000.0, "600 K": 7.7e+17, "900 K": 4.7e+18}, "fermi_level_below_the_valence_band_top_eV": {"300 K": [-0.09, -0.03, 0.04, 0.17], "600 K": [-0.24, -0.14, -0.02, 0.15], "900 K": [-0.33, -0.27, -0.1, 0.11]}, "conductivity_mass_in_electron_masses": {"300 K": [1.0, 1.0, 1.0, 1.1], "600 K": [1.1, 1.1, 1.1, 1.2], "900 K": [1.2, 1.2, 1.2, 1.3]}, "seebeck_mass_in_electron_masses": {"300 K": [1.8, 1.8, 2.1, 2.7], "600 K": [2.4, 2.4, 2.4, 2.7], "900 K": [2.5, 2.5, 2.5, 2.5]}, "highest_power_factor_over_relaxation_time_1e10_W_per_m_K2_s": {"300 K": 16, "600 K": 44, "900 K": 62}, "doping_at_that_power_factor_per_cm3": {"300 K": 7e+20, "600 K": 9e+20, "900 K": 1e+21}, "seebeck_coefficient_at_that_power_factor_microvolt_per_K": {"300 K": 98, "600 K": 141, "900 K": 172}, "with_a_coefficient_of_at_least_100_microvolt_per_K": {"highest_power_factor_over_relaxation_time_1e10_W_per_m_K2_s": {"300 K": 16}, "doping_at_that_power_factor_per_cm3": {"300 K": 6e+20}, "seebeck_coefficient_at_that_power_factor_microvolt_per_K": {"300 K": 100}}, "gap_of_these_bands_eV": 0.32}, "structure": {"cell": {"a": 12.778, "b": 5.715, "c": 5.678, "beta": 116.22}, "sites": [["Cu", "4c", 0.1382, 0, 0.415], ["In", "4c", 0.1297, 0.4597, 0.8648], ["Te", "2a", 0, 0.7695, 0], ["S", "2b", 0, 0.1974, 0.5], ["S", "4c", 0.2498, 0.7282, 0.7255]], "relaxed_in": "r²SCAN", "starting_structure": "a calculated one from the Open Quantum Materials Database"}, "ground_state": {"method": "r²SCAN", "program": "dft", "energy_above_hull_meV_per_atom": 29, "magnetic_order": "none"}, "notes_on_the_results": {"notes": ["The undoped crystal's own electrons and holes change the coefficient by 10 μV/K or more up to 10¹⁹ per cm³ at 600 K and up to 10²⁰ at 900 K, and the second set's often at heavier doping and lower temperature too. Those values, of which some even have their sign reversed, hang on the gap, and on giving electrons and holes the same relaxation time. r²SCAN usually makes a gap too narrow. HSE06 gives these bands a gap of 1.01 eV.", "The bands have a gap of 0.32 eV, against a gap of 0.34 eV without spin–orbit coupling.", "Within 0.3 eV of their top, the valence bands have maxima at Γ (one valley) and at Γ (one valley, with one spin, 0.11 eV lower). Where the coupling parts the spins, a valley that is named for a point may lie beside it.", "The highest power factor is sought among the dopings of 10¹⁷ to 10²¹ per cm³ that give the coefficient the carriers' own sign, and leave the Fermi level within 0.5 eV of the gap. At 900 K it is still rising at one of those limits. At 300 K its coefficient is under 100 μV/K in size, so the carriers' own conduction of heat would leave a poor thermoelectric."]}, "run_times": {"this_property": ["r²SCAN+SOC single point with band energies, 4 runs (8 atoms, 96 k-points): from 22 s (bands at 40 k-points) to 71 s (bands at 184 k-points) on 16 vCPUs (AMD EPYC), summing to 2.9 min.", "BoltzTraP2, band interpolation and Boltzmann transport (8 atoms, 12 bands, 412 irreducible k-points): 20 s on 4 vCPUs (Intel Xeon).", "BoltzTraP2, band interpolation and search for valleys (8 atoms, 12 bands, 412 irreducible k-points): 18 s on 4 vCPUs (Intel Xeon).", "Together these used 49 vCPU-minutes."]}}